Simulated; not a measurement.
{"formula": "RbNiF3", "space_group": "P6_3/mmc", "property": "orbital make-up of the electronic states", "method": {"name": "r²SCAN+U (U = 2.4 eV on Ni), with Löwdin's projections of the states", "program": "our DFT code", "known_error": "In our tests on eleven compounds of Cr to Ni, VASP's U, which acts on other orbitals than our DFT code's, gave the d states 1 to 9 points more of the valence edge, in one made the lowest empty state another band's, and moved the d states' centre up by up to 0.4 eV and the anion's p down by up to 0.6 in the five where those were compared, while another choice of orbitals often changes a share by 10 to 60% of itself."}, "notes": ["Our DFT code projects the states on free atoms' orbitals, made orthogonal by Löwdin's method, and our own script averages over energy, so counts and shares are approximate.", "A shell's centre is the mean energy of the middle 80% of its filled states, over all its element's atoms, and its marks are the means around their 10% and 90% points. Its count includes its share of the bonds, so a formally empty shell has one too.", "What a shell has below the lowest energy that is counted, as in the 2s bands of N, O and F, is left out, so its count can be short.", "Energies are from the valence-band top, and states are counted down to −12 eV, or −17 for Rb 4p. A shell may have gaps between its marks, so its centre is a mean and needn't be a level. Weight in a distant band can pull a mark far out, and the centre too.", "The U lowers the filled states of the shell that it acts on and raises the empty ones, so these figures depend on its size.", "The shares of the highest filled and the lowest empty state are means over any states that are degenerate with them. Those within 0.3 eV can differ, since a flatter band nearby can outweigh that state.", "The rest of the states lies in shells that aren't named, such as most elements' outer s, or in no orbital, as between the atoms. Most metals' empty p shells aren't projected on, so their neighbours' counts and shares take in part of that weight.", "These states are calculated without spin–orbit coupling, which would split Rb 4p.", "The remaining notes are on the crystal's structure and ground state.", "In our tests on five chlorides and bromides, the gap in r²SCAN with a U was up to 1.5 eV too narrow. We have tested no fluoride, whose gap may be several eV too narrow.", "r²SCAN+U can choose the wrong magnetic order, or give one to a crystal that really has none."], "values": {"filled_shells": {"Rb 4p": {"electrons_per_atom": 6.0, "centre_eV": -7.57, "lower_mark_eV": -7.8, "upper_mark_eV": -6.9}, "Ni 3d": {"electrons_per_atom": 8.2, "centre_eV": -1.59, "lower_mark_eV": -4.4, "upper_mark_eV": -0.2}, "F 2p": {"electrons_per_atom": 5.8, "centre_eV": -2.42, "lower_mark_eV": -4.4, "upper_mark_eV": -0.7}}, "shares_within_0.3_eV_of_the_valence_band_top_percent": {"Ni 3d": 72, "F 2p": 27, "the rest": 1}, "shares_within_0.3_eV_of_the_conduction_band_bottom_percent": {"Ni 3d": 88, "F 2p": 8, "the rest": 4}, "shares_of_the_highest_filled_state_percent": {"Ni 3d": 70, "F 2p": 30}, "shares_of_the_lowest_empty_state_percent": {"Ni 3d": 88, "F 2p": 5, "the rest": 8}, "other_spins_edge_below_the_valence_band_top_eV": 0.14, "other_spins_edge_above_the_conduction_band_bottom_eV": 0.06, "top_and_bottom_have_opposite_spins": true}, "structure": {"cell": {"a": 5.846, "c": 14.312}, "sites": [["Rb", "2b", 0, 0, 0.25], ["Rb", "4f", "1/3", "2/3", 0.0934], ["Ni", "2a", 0, 0, 0], ["Ni", "4f", "1/3", "2/3", 0.6554], ["F", "6h", 0.5174, 0.0348, 0.25], ["F", "12k", 0.1657, 0.3314, 0.5799]], "relaxed_in": "r²SCAN+U (U = 2.4 eV on Ni)", "starting_structure": "a measured one from the Crystallography Open Database"}, "ground_state": {"method": "r²SCAN+U", "program": "our DFT code", "energy_above_hull_meV_per_atom": 0, "magnetic_order": "ferrimagnetic"}, "notes_on_the_results": {"notes": ["The highest energy at which Rb 4p holds most of the states is −7.30 eV, and the next band begins 2.10 eV above that."]}, "run_times": {"this_property": ["Our DFT code, r²SCAN+U single point with density of states (30 atoms, 75 k-points, 484-point k-mesh for the density of states, spin-polarised): 68 s on 16 vCPUs (AMD EPYC)."]}}